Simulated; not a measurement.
{"formula": "Ti4Nb4Zn", "space_group": "I4/mmm", "property": "electric field gradients and quadrupole couplings", "method": {"name": "r²SCAN", "program": "dft", "known_error": "In our tests on 74 crystals, 83 quadrupole couplings of various elements lay typically 10% from the measured ones, and within 25% four times in five, though small ones can be far off."}, "notes": ["The gradients are for atoms at rest. Vzz is the tensor's principal value of largest size. A coupling is the size of eQVzz/h, for the isotope's tabulated quadrupole moment Q (Stone, IAEA, INDC(NDS)-0833, 2021)."], "caution": "Some of these results are doubtful; see the notes after them.", "structure": {"cell": {"a": 9.448, "c": 3.419}, "sites": [["Ti", "8h", 0.3362, 0.3362, 0], ["Nb", "8i", 0.33, 0, 0], ["Zn", "2a", 0, 0, 0]], "relaxed_in": "r²SCAN", "starting_structure": "a calculated one from the Alexandria database"}, "values": {"sites": {"Ti": {"Vzz_1e21_V_per_m2": 0.39, "asymmetry": 0.37, "isotope": "49Ti", "quadrupole_coupling_size_MHz": 2.34, "highest_NQR_line_MHz": 0.495}, "Nb": {"Vzz_1e21_V_per_m2": 2.97, "asymmetry": 0.77, "Vzz_axis": "at right angles to c (towards a neighbouring Zn)", "isotope": "93Nb", "quadrupole_coupling_size_MHz": 23.0, "highest_NQR_line_MHz": 3.64}, "Zn": {"Vzz_1e21_V_per_m2": 1.73, "asymmetry": 0.0, "isotope": "67Zn", "quadrupole_coupling_size_MHz": 5.09, "highest_NQR_line_MHz": 1.53}}}, "ground_state": {"method": "r²SCAN", "program": "dft", "energy_above_hull_meV_per_atom": 27, "magnetic_order": "none"}, "notes_on_the_results": {"notes": ["By Löwdin's projections, Nb's d orbitals hold 4.58 electrons, and dxy + dx²−y² − (dxz + dyz)/2 − dz² is 0.00, with z along the axis of Vzz. These counts move charge from anions to cations, so they compare only between sites with like neighbours, and to about 0.03 electron. A positive imbalance makes Vzz more positive, but uneven p orbitals, which aren't counted, often outweigh it.", "At Ti and Zn, a coarser mesh of k-points may change the gradient by up to a quarter, or by 0.04 × 10²¹ V/m² where it is small."]}, "run_times": {"this_property": ["r²SCAN single point with electric field gradients (9 atoms, 2,592 k-points): 16 s on 16 vCPUs (AMD EPYC).", "r²SCAN single point with electric field gradients (9 atoms, 1,280 k-points): 27 s on 4 vCPUs (AMD EPYC).", "r²SCAN single point (9 atoms, 648 k-points): 21 s on 4 vCPUs (AMD EPYC).", "Together these used 7.5 vCPU-minutes."]}}